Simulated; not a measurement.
{"formula": "Rb2As2Se3S", "space_group": "P1", "property": "orbital make-up of the electronic states", "method": {"name": "r²SCAN+rVV10, with Löwdin's projections of the states", "program": "our DFT code", "known_error": "In our tests on 61 crystals, our DFT code and VASP agreed within 0.05 eV on a centre and 1 point on a share nine times in ten, but another choice of orbitals often changes a share by 10 to 60% of itself, and typically moves a centre by 0.1 eV, or by 0.3 for an early metal's d and 0.7 for a metal's p."}, "notes": ["Our DFT code projects the states on free atoms' orbitals, made orthogonal by Löwdin's method, and our own script averages over energy, so counts and shares are approximate.", "A shell's centre is the mean energy of the middle 80% of its filled states, over all its element's atoms, and its marks are the means around their 10% and 90% points. Its count includes its share of the bonds, so a formally empty shell has one too.", "Energies are from the valence-band top, and states are counted down to −17 eV. A shell may have gaps between its marks, so its centre is a mean and needn't be a level. Weight in a distant band can pull a mark far out, and the centre too.", "The shares of the highest filled and the lowest empty state are means over any states that are degenerate with them. Those within 0.3 eV can differ, since a flatter band nearby can outweigh that state.", "The rest of the states lies in shells that aren't named, such as most elements' outer s, or in no orbital, as between the atoms. Most metals' empty p shells aren't projected on, so their neighbours' counts and shares take in part of that weight.", "These states are calculated without spin–orbit coupling, which would split Rb 4p and Se 4p.", "The remaining notes are on the crystal's structure and ground state.", "The gap in r²SCAN+rVV10 is typically 20 to 30% too narrow, by our tests."], "caution": "The crystal's structure or ground state is in some doubt; see the notes after the results.", "structure": {"cell": {"a": 6.496, "b": 6.798, "c": 6.767, "alpha": 113.93, "beta": 101.28, "gamma": 99.97}, "sites": [["Rb", "1a", 0, 0, 0], ["Rb", "1a", 0.4006, 0.4018, 0.7385], ["As", "1a", 0.6512, -0.0623, 0.4577], ["As", "1a", 0.8031, 0.4357, 0.351], ["Se", "1a", 0.4551, 0.5306, 0.3003], ["Se", "1a", 0.5216, -0.014, 0.1338], ["Se", "1a", 0.9984, 0.8665, 0.4499], ["S", "1a", 0.8956, 0.4554, 0.6857]], "relaxed_in": "r²SCAN+rVV10", "starting_structure": "a calculated one from the Open Quantum Materials Database"}, "values": {"filled_shells": {"Rb 4p": {"electrons_per_atom": 6.0, "centre_eV": -10.48, "lower_mark_eV": -10.6, "upper_mark_eV": -10.4}, "As 4s": {"electrons_per_atom": 1.8, "centre_eV": -10.28, "lower_mark_eV": -14.5, "upper_mark_eV": -3.4}, "As 4p": {"electrons_per_atom": 2.9, "centre_eV": null, "lower_mark_eV": null, "upper_mark_eV": -1.5}, "Se 4p": {"electrons_per_atom": 4.6, "centre_eV": -1.91, "lower_mark_eV": -5.2, "upper_mark_eV": -0.3}, "S 3p": {"electrons_per_atom": 4.8, "centre_eV": -1.79, "lower_mark_eV": -4.9, "upper_mark_eV": -0.4}}, "shares_within_0.3_eV_of_the_valence_band_top_percent": {"Se 4p": 67, "S 3p": 14, "As 4p": 8, "As 4s": 7, "the rest": 3}, "shares_within_0.3_eV_of_the_conduction_band_bottom_percent": {"As 4p": 48, "Se 4p": 29, "S 3p": 6, "As 4s": 4, "the rest": 13}, "shares_of_the_highest_filled_state_percent": {"Se 4p": 67, "S 3p": 15, "As 4p": 8, "As 4s": 7, "the rest": 3}, "shares_of_the_lowest_empty_state_percent": {"As 4p": 47, "Se 4p": 28, "S 3p": 6, "As 4s": 5, "the rest": 14}}, "ground_state": {"method": "r²SCAN+rVV10", "program": "our DFT code", "energy_above_hull_meV_per_atom": 29, "magnetic_order": "none"}, "notes_on_the_results": {"notes": ["Part of As 4p lies far down, among the s bands, which pull its lower mark down to −10.7 eV, and can pull its centre too, which comes out at −3.86 eV, so neither is given as a value.", "The highest energy at which Rb 4p holds most of the states is −10.32 eV, and the next band begins 0.35 eV above that.", "The remaining notes are on the crystal's structure and ground state.", "The crystal's relaxation moved far from the starting structure."]}, "run_times": {"this_property": ["Our DFT code, r²SCAN+rVV10 single point with density of states (8 atoms, 100 k-points, 900-point k-mesh for the density of states): 1.9 min on 16 vCPUs (Intel Xeon)."]}}